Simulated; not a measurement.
{"formula": "Ba6Au5", "space_group": "Immm", "property": "relaxed structure and formation energy", "method": {"name": "r²SCAN", "program": "dft", "known_error": "On alloys and other crystals with few anions or none in our tests, it missed measured formation enthalpies by 0.05 eV per atom and volumes by 1.5% on average. Its competing phases and elements may have used any of our builds. Put on one zero, their energies agreed within 0.13 meV per atom in nine of ten, but about one magnetic run in fifty ended in another state."}, "notes": ["A learned potential took the relaxation's first steps, and DFT finished it. No distortion of lower symmetry was looked for, except any that an order of spins or orbitals brings, so the crystal may be unstable against one.", "The values with spin–orbit coupling rest on a further run, with no atom moved. All the others leave it out.", "The hull is built from a list of measured and predicted phases of these elements, in the same method. Most of those were relaxed by a learned potential and then loosely by DFT, which in a few left the potential's cell as it was.", "In our tests the cohesive energies of 22 transition metals missed by 0.4 eV per atom on average, and a compound carries its elements' errors in proportion.", "The states at the Fermi level are averaged over about 0.1 eV.", "A label such as Ba1 counts that element's sites, in the structure's order.", "The formation energy is relative to bcc Ba and fcc Au.", "Our list of phases has no other structure of this formula, so none was compared."], "values": {"formation_energy_eV_per_atom": -0.707, "energy_above_hull_meV_per_atom": 21, "cohesive_energy_eV_per_atom": 3.37, "band_gap_eV": 0.0, "states_at_fermi_level_per_eV_per_atom": 0.84, "unenhanced_sommerfeld_coefficient_mJ_per_K2_per_mol_of_atoms": 1.98, "density_g_per_cm3": 7.89, "volume_Å3_per_atom": 34.6, "magnetic_order": "none", "formation_energy_with_spin_orbit_eV_per_atom": -0.702, "band_gap_with_spin_orbit_eV": 0.0, "states_at_fermi_level_with_spin_orbit_per_eV_per_atom": 0.88, "dimensions_of_bonding": 3, "is_polar": false, "nearest_neighbours_Å": {"Ba–Au": 3.42}, "neighbours": {"Ba1": "6 Au (4 at 3.42 and 2 at 3.43 Å) and 6 Ba (1 at 3.87, 4 at 4.02 and 1 at 4.11 Å)", "Ba2": "7 Au at 3.43 to 3.48 Å and 6 Ba at 3.92 to 4.04 Å", "Au1": "8 Ba (4 at 3.42 and 4 at 3.48 Å)", "Au2": "8 Ba (2 at 3.42, 2 at 3.43 and 4 at 3.44 Å) [cube]", "Au3": "8 Ba (2 at 3.43, 2 at 3.46 and 4 at 3.47 Å)"}, "shortest_distances_of_other_pairs_Å": {"Au–Au": 3.99}, "lowest_mixture_of_other_formulas": [{"formula": "BaAu", "space_group": "Pnma", "share_of_atoms": 0.545, "formation_energy_eV_per_atom": -0.789, "structure_is_from": "the Materials Project"}, {"formula": "Ba3Au2", "space_group": "R-3", "share_of_atoms": 0.455, "formation_energy_eV_per_atom": -0.657, "structure_is_from": "the Materials Project"}], "energy_above_that_mixture_meV_per_atom": 21}, "structure": {"cell": {"a": 5.641, "b": 7.975, "c": 16.92}, "sites": [["Ba", "4g", 0, 0.2426, 0], ["Ba", "8l", 0, 0.2535, 0.3305], ["Au", "2b", 0, 0.5, 0.5], ["Au", "4i", 0, 0, 0.167], ["Au", "4j", 0.5, 0, 0.3378]], "relaxed_in": "r²SCAN", "before_relaxation": {"source": "a calculated one from the Alexandria database", "space_group": "Immm", "cell": {"a": 5.69, "b": 8.119, "c": 17.106}, "sites": [["Ba", "4g", 0, 0.2418, 0], ["Ba", "8l", 0, 0.2542, 0.3302], ["Au", "2b", 0, 0.5, 0.5], ["Au", "4i", 0, 0, 0.1671], ["Au", "4j", 0.5, 0, 0.339]]}}, "notes_on_the_results": {"notes": ["The relaxed crystal is itself among the listed phases, one from Alexandria.", "No lower state came from starting with parallel or opposed spins."]}, "run_times": {"relaxation_and_ground_state": ["The learned potential PET-MAD, first guess at the structure, which DFT may not use (11 atoms): 14 s on 4 vCPUs (AMD EPYC).", "r²SCAN single point, 3 runs (11 atoms): from 14 s (120 k-points, light settings) to 27 s (243 k-points) on 4 vCPUs (AMD EPYC), summing to 63 s.", "r²SCAN single point, 8 runs (spin-polarised, light settings): from 11 s (11 atoms, 120 k-points) to 30 s (22 atoms, 60 k-points) on 16 vCPUs (AMD EPYC), summing to 2.3 min.", "r²SCAN relaxation (11 atoms, 120 k-points, 4 steps): 12 s on 16 vCPUs (AMD EPYC).", "r²SCAN single point with band energies (11 atoms, 135 k-points, bands at 116 k-points): 18 s on 16 vCPUs (AMD EPYC).", "r²SCAN single point with density of states (11 atoms, 48 k-points, 384-point k-mesh for the density of states): 11 s on 16 vCPUs (AMD EPYC).", "r²SCAN+SOC single point with density of states (11 atoms, 48 k-points, 384-point k-mesh for the density of states): 29 s on 16 vCPUs (AMD EPYC).", "Together these used 61 vCPU-minutes."]}}